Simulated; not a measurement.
{"material": "amorphous SiO₂/largely crystalline HfO₂ with an oxide layer of 75% Mo and 25% Pb", "family": "dipole layers between amorphous silica and largely crystalline hafnia", "design": {"dopant": "Mo", "codopant": "Pb", "share": 25}, "added_cations_1e14_per_cm2": {"Mo": 5.44, "Pb": 1.81}, "method": "Learned potentials made this structure. NEP89 quenched the two films, and PET-MAD relaxed them, and then, with every mass set to 25 u, melted the middle of the stack at 5000 K, held it at 3200 K for 4.5 ps, cooled it to 1400 K in 9 ps and then to 100 K, and relaxed it. r²SCAN at 500 eV (PAW, Γ point, dipole correction) then relaxed it for up to 12 steps, towards 0.12 eV/Å. Atoms tagged 0 stayed where the potentials put them, and those tagged 2 moved as one body. The undoped stacks' and crystalline oxides' values were calculated beforehand in the DFT code, with the same PAW files. A threshold shift is the vacuum step of a blank, which is the same stack with a layer of HfO₂, less this stack's.", "check_against_measurements": "This method missed its check: for six elements, differences between mean shifts were 0.32 V off, where 0.25 was allowed and predicting no change gives 0.44. That supports a large change's direction, and not its size. The other quantities are unchecked. No measured shift was compared for Mo. No measured shift was compared for Pb.", "limits": "There is no silicon channel, gate metal or fixed charge, and the layer was put at the interface by hand. The potentials have no explicit long-range electrostatics. PET-MAD's energies favour large dipoles more than r²SCAN's do, so it probably exaggerates differences between layers. The slab's free faces can set its gap. The melt's height is fixed by an assumed volume for each oxide, which the added thickness mostly repeats.", "note": "This is one small glass. Its step scatters from glass to glass by 0.6 to 1.2 V, depending on the layer, so only the mean of many is a prediction. A state's shares are as the DFT code divides it among the atoms, and another division would give other shares.", "zero_of_the_shifts": "The blank only adds HfO₂ to HfO₂, which should shift nothing, yet its vacuum step lies 0.26 ± 0.05 V from that of the stack with no layer, for an unknown cause. So the zero of these shifts is unsure by about that much, and those from the blank were mostly more negative than the measured ones.", "threshold_shift_of_all_cells_V": {"mean": -0.467, "standard_error": 0.072, "cells": 124, "mean_from_the_stack_with_no_layer": -0.209}, "r2SCAN": {"vacuum_step_hafnia_less_silica_eV": 0.221, "slab_gap_eV": 2.233, "highest_filled_state_shares": {"Si": 0.0, "O": 0.95, "Hf": 0.03, "Mo": 0.01, "Pb": 0.01}, "lowest_empty_state_shares": {"Si": 0.01, "O": 0.38, "Hf": 0.01, "Mo": 0.59, "Pb": 0.0}, "threshold_shift_V": -1.761, "largest_force_left_eV_per_angstrom": 0.078, "dopants": {"Mo": {"effective_coordination_number": 4.07, "oxygen_bond_angstrom": 1.798, "share_of_its_oxygens_on_Si": 0.31, "share_of_its_oxygens_on_Hf": 0.41}, "Pb": {"effective_coordination_number": 4.06, "oxygen_bond_angstrom": 2.442, "share_of_its_oxygens_on_Si": 0.4, "share_of_its_oxygens_on_Hf": 0.4}}, "Si_O_Si_bridges": 43, "oxygens_on_one_Si": 10, "O_O_bonds": 0}, "structure_from_the_learned_potentials": {"cell_angstrom": [10.5, 10.5, 31.0], "elements": "Si O Si O O O O Si Si Si O Si Si O O O O O Si O O O Si Si O O Si O O Si Si O Si O O O O O Si O O Si O O O O O Si Si O O O O Si Si O O O O O O Si Si O O O O Si O Si O O O Hf Hf O Hf Hf O Hf Hf O O O O O O O O O Hf Hf Hf O O O O O O O Hf Hf Hf Hf O O O O Hf O O O Hf O O Hf O O O O O Hf O O O O O Hf O O O O Hf O Hf Hf Hf Hf O O O O O Hf O O Mo Mo O O Pb Pb O O O O O O Mo O Mo O O O O O O O O Mo Mo O", "tags": "1111100100001101100111010101011000010011100001010010110000011100101110112221112112112111112221111212111212121111121222121121221211121111121112211111111111111111111111111111", "positions_angstrom": [[7.443, 5.433, 9.775], [8.366, 6.534, 12.704], [0.767, 5.534, 9.932], [1.35, 7.928, 13.956], [7.243, 0.4, 9.967], [4.228, 0.771, 6.156], [3.615, 0.023, 8.51], [9.226, 5.36, 11.956], [8.544, 1.323, 6.272], [1.654, 8.799, 6.776], [7.317, 7.693, 6.253], [6.32, 3.353, 6.308], [7.75, 2.721, 15.822], [7.134, 3.869, 9.673], [10.498, 6.438, 8.697], [8.951, 5.36, 10.334], [0.002, 1.846, 11.846], [3.289, 8.769, 6.607], [4.272, 9.977, 7.125], [6.625, 6.165, 10.913], [3.099, 8.508, 12.212], [8.998, 3.928, 12.617], [1.027, 1.058, 5.987], [5.698, 3.29, 9.248], [3.034, 5.487, 8.173], [5.096, 2.231, 10.321], [7.544, 6.204, 6.895], [7.087, 1.745, 14.716], [8.376, 9.32, 8.136], [6.711, 10.046, 11.231], [6.023, 0.832, 13.914], [3.107, 3.1, 7.282], [0.102, 6.146, 7.117], [7.594, 2.522, 5.723], [7.888, 10.376, 5.856], [5.258, 10.162, 14.643], [9.104, 5.886, 6.588], [1.35, 9.315, 8.318], [2.011, 9.246, 13.247], [9.797, 0.035, 10.068], [0.329, 5.629, 11.606], [2.081, 4.222, 7.817], [1.308, 1.248, 7.593], [0.946, 4.78, 6.81], [2.177, 1.953, 5.209], [0.878, 9.898, 12.244], [8.712, 1.345, 7.916], [4.499, 8.24, 11.455], [7.343, 9.203, 6.856], [6.665, 4.953, 6.315], [4.541, 1.631, 16.231], [1.139, 9.95, 5.729], [5.161, 9.63, 10.956], [3.681, 5.879, 9.598], [8.544, 0.18, 9.04], [5.803, 9.532, 7.248], [6.145, 2.661, 7.786], [0.892, 7.412, 6.468], [7.179, 6.339, 8.474], [1.002, 3.199, 14.151], [1.168, 4.082, 9.225], [0.456, 0.468, 11.116], [2.012, 0.276, 8.704], [4.918, 3.121, 5.471], [2.283, 6.02, 10.442], [10.025, 1.533, 5.627], [1.768, 0.771, 10.201], [7.057, 7.261, 12.007], [4.705, 4.585, 9.641], [3.613, 2.255, 5.982], [4.361, 7.264, 10.118], [7.592, 8.67, 11.389], [2.033, 9.575, 23.942], [9.039, 7.904, 25.073], [0.3, 5.467, 23.464], [0.323, 6.211, 21.426], [9.055, 2.587, 22.838], [7.469, 5.639, 19.591], [9.048, 4.478, 23.97], [3.688, 5.403, 19.501], [5.564, 7.8, 21.316], [7.29, 6.659, 25.2], [5.477, 1.686, 21.065], [7.319, 0.965, 22.656], [5.537, 1.512, 24.647], [0.324, 8.846, 21.705], [7.347, 8.761, 21.727], [3.655, 6.088, 21.483], [1.88, 4.206, 19.492], [1.742, 3.294, 16.887], [3.78, 0.176, 24.479], [7.281, 0.176, 24.491], [5.536, 7.912, 25.066], [3.765, 8.701, 21.697], [3.772, 3.483, 22.562], [4.374, 9.512, 17.091], [2.063, 1.711, 20.765], [3.791, 9.098, 25.783], [9.065, 9.764, 20.154], [9.04, 1.508, 24.663], [0.332, 0.288, 20.686], [8.816, 2.651, 19.008], [3.752, 0.107, 20.755], [3.8, 5.47, 23.463], [0.537, 6.146, 17.259], [2.038, 1.512, 24.645], [7.331, 6.218, 21.524], [2.028, 7.005, 23.266], [0.293, 4.292, 16.209], [3.701, 0.902, 22.638], [9.02, 1.738, 20.875], [6.982, 1.438, 19.156], [2.027, 2.534, 22.807], [5.55, 4.484, 23.96], [5.186, 4.069, 20.541], [0.278, 0.174, 24.49], [5.53, 7.004, 23.26], [3.789, 6.657, 25.203], [2.092, 6.755, 19.497], [0.285, 9.094, 25.791], [0.206, 1.484, 18.847], [7.315, 0.157, 20.778], [7.279, 9.097, 25.791], [8.414, 1.961, 17.063], [2.049, 4.482, 23.961], [0.29, 6.653, 25.209], [7.298, 3.534, 22.477], [7.304, 5.468, 23.462], [0.302, 3.542, 22.444], [0.746, 5.717, 14.809], [9.044, 4.378, 20.183], [5.538, 9.577, 23.931], [2.259, 2.284, 18.552], [2.023, 9.701, 20.132], [0.256, 5.472, 19.393], [9.122, 7.86, 21.324], [5.547, 2.629, 22.939], [2.035, 7.907, 25.071], [9.802, 1.064, 14.335], [9.087, 6.903, 19.514], [0.299, 0.981, 22.626], [9.042, 7.001, 23.265], [9.033, 9.571, 23.945], [2.021, 7.751, 21.269], [6.924, 3.804, 18.754], [6.868, 0.397, 12.582], [5.92, 5.548, 16.553], [3.76, 0.132, 15.992], [5.196, 4.396, 12.474], [4.387, 5.755, 17.452], [2.27, 5.867, 13.126], [0.048, 0.162, 16.814], [1.642, 8.592, 16.56], [9.827, 4.134, 17.952], [2.198, 0.737, 17.067], [2.768, 3.342, 11.932], [6.602, 3.863, 16.091], [5.563, 9.674, 20.295], [10.046, 2.548, 13.518], [9.579, 8.147, 15.789], [0.612, 7.418, 15.836], [4.791, 1.774, 13.268], [4.084, 1.27, 19.065], [5.553, 7.608, 12.559], [7.198, 6.272, 17.543], [5.537, 6.604, 19.698], [5.75, 6.411, 15.117], [4.116, 3.518, 18.433], [2.569, 10.26, 14.347], [4.438, 2.973, 11.962], [5.459, 2.678, 19.429], [9.094, 3.475, 15.155]]}, "structure_after_r2SCAN": {"cell_angstrom": [10.5, 10.5, 31.0], "elements": "Si O Si O O O O Si Si Si O Si Si O O O O O Si O O O Si Si O O Si O O Si Si O Si O O O O O Si O O Si O O O O O Si Si O O O O Si Si O O O O O O Si Si O O O O Si O Si O O O Hf Hf O Hf Hf O Hf Hf O O O O O O O O O Hf Hf Hf O O O O O O O Hf Hf Hf Hf O O O O Hf O O O Hf O O Hf O O O O O Hf O O O O O Hf O O O O Hf O Hf Hf Hf Hf O O O O O Hf O O Mo Mo O O Pb Pb O O O O O O Mo O Mo O O O O O O O O Mo Mo O", "tags": "1111100100001101100111010101011000010011100001010010110000011100101110112221112112112111112221111212111212121111121222121121221211121111121112211111111111111111111111111111", "positions_angstrom": [[7.428, 5.413, 9.768], [8.363, 6.53, 12.672], [0.754, 5.514, 9.938], [1.252, 7.803, 13.9], [7.228, 0.391, 9.949], [4.228, 0.771, 6.156], [3.615, 0.023, 8.51], [9.201, 5.33, 11.934], [8.544, 1.323, 6.272], [1.654, 8.799, 6.776], [7.317, 7.693, 6.253], [6.32, 3.353, 6.308], [7.461, 2.637, 15.719], [7.123, 3.847, 9.668], [10.498, 6.438, 8.697], [8.94, 5.36, 10.306], [-0.057, 1.804, 11.802], [3.289, 8.769, 6.607], [4.272, 9.977, 7.125], [6.601, 6.102, 10.925], [3.072, 8.456, 12.226], [8.921, 3.896, 12.554], [1.027, 1.058, 5.987], [5.685, 3.268, 9.257], [3.034, 5.487, 8.173], [5.06, 2.194, 10.288], [7.544, 6.204, 6.895], [6.829, 1.692, 14.585], [8.376, 9.32, 8.136], [6.652, 9.989, 11.166], [5.815, 0.7, 13.836], [3.107, 3.1, 7.282], [0.102, 6.146, 7.117], [7.594, 2.522, 5.723], [7.888, 10.376, 5.856], [5.065, 10.044, 14.591], [9.104, 5.886, 6.588], [1.35, 9.315, 8.318], [1.924, 9.139, 13.232], [9.795, -0.004, 10.04], [0.304, 5.58, 11.593], [2.081, 4.222, 7.817], [1.308, 1.248, 7.593], [0.946, 4.78, 6.81], [2.177, 1.953, 5.209], [0.836, 9.818, 12.194], [8.712, 1.345, 7.916], [4.467, 8.203, 11.467], [7.343, 9.203, 6.856], [6.665, 4.953, 6.315], [4.489, 1.417, 16.355], [1.139, 9.95, 5.729], [5.11, 9.568, 10.874], [3.664, 5.848, 9.614], [8.544, 0.18, 9.04], [5.803, 9.532, 7.248], [6.145, 2.661, 7.786], [0.892, 7.412, 6.468], [7.179, 6.339, 8.474], [0.82, 3.046, 14.164], [1.162, 4.068, 9.211], [0.438, 0.431, 11.104], [2.012, 0.276, 8.704], [4.918, 3.121, 5.471], [2.267, 5.987, 10.448], [10.025, 1.533, 5.627], [1.758, 0.759, 10.201], [7.047, 7.239, 11.978], [4.694, 4.56, 9.634], [3.613, 2.255, 5.982], [4.345, 7.219, 10.133], [7.56, 8.627, 11.295], [1.595, 9.305, 23.864], [8.601, 7.634, 24.994], [-0.138, 5.197, 23.386], [-0.102, 5.963, 21.352], [8.618, 2.32, 22.769], [7.019, 5.384, 19.526], [8.611, 4.208, 23.892], [3.279, 5.199, 19.416], [5.134, 7.566, 21.255], [6.852, 6.389, 25.122], [5.092, 1.45, 20.983], [6.9, 0.706, 22.58], [5.1, 1.242, 24.569], [-0.107, 8.599, 21.637], [6.912, 8.529, 21.665], [3.216, 5.833, 21.399], [1.448, 3.991, 19.455], [1.359, 3.105, 16.869], [3.342, -0.094, 24.401], [6.844, -0.094, 24.413], [5.099, 7.642, 24.988], [3.331, 8.46, 21.643], [3.34, 3.236, 22.454], [4.112, 9.26, 17.005], [1.633, 1.469, 20.699], [3.354, 8.828, 25.704], [8.636, 9.51, 20.092], [8.602, 1.238, 24.585], [-0.108, 0.033, 20.611], [8.421, 2.439, 18.91], [3.322, -0.138, 20.692], [3.362, 5.2, 23.385], [0.115, 6.03, 17.157], [1.601, 1.242, 24.567], [6.886, 5.976, 21.449], [1.59, 6.735, 23.188], [-0.012, 4.157, 16.162], [3.288, 0.666, 22.565], [8.604, 1.492, 20.776], [6.574, 1.222, 19.062], [1.594, 2.284, 22.749], [5.112, 4.214, 23.882], [4.897, 3.87, 20.439], [-0.159, -0.096, 24.412], [5.092, 6.734, 23.182], [3.352, 6.387, 25.125], [1.67, 6.532, 19.411], [-0.153, 8.824, 25.713], [-0.186, 1.231, 18.743], [6.889, -0.08, 20.696], [6.841, 8.827, 25.713], [8.053, 1.822, 16.954], [1.611, 4.212, 23.883], [-0.148, 6.383, 25.131], [6.864, 3.272, 22.41], [6.867, 5.198, 23.384], [-0.134, 3.282, 22.37], [0.574, 5.576, 14.744], [8.614, 4.134, 20.097], [5.101, 9.307, 23.852], [1.881, 2.101, 18.562], [1.597, 9.457, 20.062], [-0.168, 5.266, 19.342], [8.68, 7.618, 21.259], [5.109, 2.366, 22.872], [1.598, 7.637, 24.993], [9.553, 0.93, 14.195], [8.65, 6.654, 19.46], [-0.137, 0.72, 22.549], [8.605, 6.731, 23.186], [8.595, 9.301, 23.867], [1.593, 7.509, 21.205], [6.526, 3.593, 18.597], [6.729, 0.294, 12.542], [5.573, 5.442, 16.471], [3.586, 0.005, 16.007], [5.099, 4.278, 12.489], [4.017, 5.521, 17.342], [2.217, 5.764, 13.198], [-0.182, 0.042, 16.661], [1.288, 8.452, 16.537], [9.463, 3.957, 17.868], [1.992, 0.591, 16.981], [2.657, 3.308, 11.848], [6.36, 3.827, 15.911], [5.128, 9.441, 20.239], [9.875, 2.446, 13.47], [9.311, 8.009, 15.514], [0.322, 7.27, 15.739], [4.565, 1.614, 13.167], [3.684, 1.056, 19.03], [5.559, 7.602, 12.546], [6.797, 6.162, 17.513], [5.087, 6.398, 19.622], [5.37, 6.363, 15.071], [3.676, 3.318, 18.412], [2.41, 10.16, 14.351], [4.315, 2.893, 11.916], [5.075, 2.446, 19.356], [8.849, 3.336, 15.068]]}, "run_times": ["melt and quench of 2 cells with the learned potential PET-MAD, 64 runs (172 atoms): 2,298 to 9,386 s each on 4 vCPUs (AMD EPYC, Intel Xeon).", "r²SCAN relaxation, 128 runs (172 atoms): 112 to 1,208 s each on 16 vCPUs (AMD EPYC, Intel Xeon).", "HSE06 single point, 4 runs (172 atoms): 526 to 946 s each on 16 vCPUs (AMD EPYC, Intel Xeon)."]}